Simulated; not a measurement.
{"formula": "LaBiO4", "space_group": "P2_1/c", "property": "relaxed structure and formation energy", "method": {"name": "r²SCAN", "program": "dft", "known_error": "On oxides and halides in our tests, it missed measured formation enthalpies by 0.07 eV per atom and volumes by 1% on average. Its competing phases and elements may have used any of our builds. Put on one zero, their energies agreed within 0.13 meV per atom in nine of ten, but about one magnetic run in fifty ended in another state."}, "notes": ["A learned potential took the relaxation's first steps, and DFT finished it. No distortion of lower symmetry was looked for, except any that an order of spins or orbitals brings, so the crystal may be unstable against one.", "The values with spin–orbit coupling rest on a further run, with no atom moved. All the others leave it out. In our tests on four compounds of Pb, formation energies lay 0.12 eV per atom below measured enthalpies on average without the coupling, and 0.03 below with it.", "The hull is built from a list of measured and predicted phases of these elements, in the same method. Most of those were relaxed by a learned potential and then loosely by DFT, which in a few left the potential's cell as it was.", "Without spin–orbit coupling, which lowers free atoms of Tl, Pb, Bi and Po, the cohesive energy is too high.", "A label such as O1 counts that element's sites, in the structure's order.", "The formation energy is relative to double hcp La, rhombohedral Bi and O₂ molecules.", "The gap in r²SCAN is typically 20 to 30% too narrow, by our tests."], "structure": {"cell": {"a": 7.945, "b": 5.706, "c": 8.001, "beta": 99.07}, "sites": [["La", "4e", 0.1429, 0.2323, 0.3959], ["Bi", "4e", 0.3375, 0.7304, 0.191], ["O", "4e", 0.1169, 0.5146, 0.1681], ["O", "4e", 0.1631, 0.5036, 0.626], ["O", "4e", 0.3283, 0.6259, 0.9365], ["O", "4e", 0.4305, 0.0958, 0.8063]], "relaxed_in": "r²SCAN", "before_relaxation": {"source": "a calculated one from the Alexandria database", "space_group": "P2_1/c", "cell": {"a": 8.048, "b": 5.751, "c": 8.083, "beta": 98.63}, "sites": [["La", "4e", 0.1397, 0.2328, 0.3935], ["Bi", "4e", 0.3379, 0.7306, 0.1885], ["O", "4e", 0.1153, 0.5126, 0.1678], ["O", "4e", 0.1611, 0.5015, 0.6233], ["O", "4e", 0.3254, 0.6174, 0.9333], ["O", "4e", 0.4265, 0.0976, 0.8093]]}}, "values": {"formation_energy_eV_per_atom": -2.173, "energy_above_hull_meV_per_atom": 0, "cohesive_energy_eV_per_atom": 5.1, "band_gap_eV": 1.34, "gap_is_direct": false, "least_direct_gap_eV": 1.35, "density_g_per_cm3": 7.64, "volume_Å3_per_atom": 14.93, "magnetic_order": "none", "formation_energy_with_spin_orbit_eV_per_atom": -2.095, "band_gap_with_spin_orbit_eV": 1.36, "least_direct_gap_with_spin_orbit_eV": 1.37, "dimensions_of_bonding": 3, "is_polar": false, "nearest_neighbours_Å": {"Bi–O": 2.07, "La–O": 2.39}, "neighbours": {"La": "8 O at 2.39 to 2.84 Å", "Bi": "6 O at 2.07 to 2.16 Å [BiO₆ octahedron, angles 76 to 102°]", "O1": "1 Bi at 2.13 Å and 3 La (1 at 2.39, 1 at 2.42 and 1 at 2.63 Å)", "O2": "1 Bi at 2.07 Å and 3 La (1 at 2.39, 1 at 2.57 and 1 at 2.84 Å)", "O3": "2 Bi at 2.11 and 2.14 Å (141° apart) and 1 La at 2.51 Å", "O4": "2 Bi at 2.09 and 2.16 Å (131° apart) and 1 La at 2.69 Å"}, "shortest_distances_of_other_pairs_Å": {"La–Bi": 3.71, "Bi–Bi": 3.86}, "lowest_mixture_of_other_formulas": [{"formula": "La3BiO7", "space_group": "Cmcm", "share_of_atoms": 0.611, "formation_energy_eV_per_atom": -2.929, "structure_is_from": "Alexandria"}, {"formula": "BiO2", "space_group": "C2/c", "share_of_atoms": 0.333, "formation_energy_eV_per_atom": -1.1, "structure_is_from": "the Materials Project"}, {"formula": "O2", "space_group": "C2/m", "share_of_atoms": 0.056, "formation_energy_eV_per_atom": -0.028, "structure_is_from": "the Materials Project"}], "energy_above_that_mixture_meV_per_atom": -15}, "notes_on_the_results": {"notes": ["Through its 8 O, La shares edges with 6 La and 4 Bi, and corners with 2 Bi. Through its 6 O, Bi shares edges with 4 La, and corners with 2 La and 4 Bi (Bi–O–Bi 131 to 141°).", "Another structure of this formula, one built by analogy with a form of NdBiO₄, in space group C2/c, lies 18 meV per atom above the crystal.", "The relaxed crystal is itself among the listed phases, one from our own calculations.", "No moments survive from a start with parallel spins.", "The band gap is indirect, from a point near k = (0.15, 0, −0.2) to Γ. At their nearest, the two edges' k-points lie 0.18 Å⁻¹ apart. The least direct gap lies at Γ. Here k is in the reciprocal axes of the conventional cell."]}, "run_times": {"relaxation_and_ground_state": ["The learned potential PET-MAD, first guess at the structure, which DFT may not use (24 atoms): 12 s on 4 vCPUs (AMD EPYC).", "r²SCAN single point, 2 runs (24 atoms): 12 s (16 k-points) and 20 s (24 k-points, spin-polarised) on 4 vCPUs (AMD EPYC).", "r²SCAN single point (24 atoms, 120 k-points): 11 s on 16 vCPUs (AMD EPYC).", "r²SCAN relaxation (24 atoms, 24 k-points, 5 steps): 8 s on 16 vCPUs (AMD EPYC).", "r²SCAN single point with band energies (24 atoms, 24 k-points, bands at 70 k-points): 15 s on 16 vCPUs (AMD EPYC).", "r²SCAN single point with band energies (24 atoms, 24 k-points, bands at 15 k-points): 17 s on 4 vCPUs (AMD EPYC).", "r²SCAN+SOC single point with band energies (24 atoms, 16 k-points, bands at 14 k-points): 23 s on 16 vCPUs (AMD EPYC).", "Together these used 19 vCPU-minutes."]}}